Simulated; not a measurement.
{"formula": "Rh6Sn4B", "space_group": "P6_3/mmc", "property": "Mössbauer parameters", "of": {"nucleus": "119Sn"}, "method": {"name": "r²SCAN", "program": "dft", "known_error": "In our tests its isomer shifts missed 27 measured ones by 0.12 mm/s on average, and its splittings were typically a quarter off, and too large for tin(II)."}, "notes": ["The parameters are for atoms at rest. Velocities are for the γ ray of 23.87 keV. The splitting has the sign of eQVzz, for the excited level's tabulated quadrupole moment Q of −132 mb (Stone, IAEA, INDC(NDS)-0833, 2021). A site's number counts its element's sites in the structure's order.", "The isomer shift is against CaSnO₃ or SnO₂, from the density at the nucleus by a straight line that is fitted to the measured shifts of 27 sites. How well it ranks similar crystals hasn't been tested.", "Spin–orbit coupling is left out, which can move the gradients at and beside Sn. In our tests it moved some heavy elements' by next to nothing, and Bi's in Bi₂Se₃ by over half."], "values": {"sites": {"Sn1": {"isomer_shift_mm_per_s": 1.74, "quadrupole_splitting_mm_per_s": 2.22, "Vzz_1e21_V_per_m2": -26.7, "asymmetry": 0, "Vzz_axis": "along c"}, "Sn2": {"isomer_shift_mm_per_s": 1.72, "quadrupole_splitting_mm_per_s": 2.65, "Vzz_1e21_V_per_m2": -32.0, "asymmetry": 0, "Vzz_axis": "along c"}, "Sn3": {"isomer_shift_mm_per_s": 1.65, "quadrupole_splitting_mm_per_s": -1.14, "Vzz_1e21_V_per_m2": 13.7, "asymmetry": 0, "Vzz_axis": "along c"}}, "mean_isomer_shift_mm_per_s": 1.69}, "structure": {"cell": {"a": 5.614, "c": 13.752}, "sites": [["Rh", "12k", 0.1679, 0.3358, 0.0936], ["Sn", "2b", 0, 0, 0.25], ["Sn", "2c", "1/3", "2/3", 0.25], ["Sn", "4f", "1/3", "2/3", 0.5759], ["B", "2a", 0, 0, 0]], "relaxed_in": "r²SCAN", "starting_structure": "a measured one from the Crystallography Open Database"}, "ground_state": {"method": "r²SCAN", "program": "dft", "energy_above_hull_meV_per_atom": 0, "magnetic_order": "none"}, "notes_on_the_results": {"notes": ["By Löwdin's projections, Sn1's valence shell holds 1.39 s and 2.43 p electrons, of which the p orbital along the axis of Vzz holds 0.97 electrons, and the two across it 0.73 each on average; Sn2's valence shell holds 1.36 s and 2.60 p electrons, of which the p orbital along the axis of Vzz holds 1.09 electrons, and the two across it 0.75 each on average; Sn3's valence shell holds 1.41 s and 2.50 p electrons, of which the p orbital along the axis of Vzz holds 0.74 electrons, and the two across it 0.88 each on average. These counts move charge from anions to cations, so they compare only between sites with like neighbours, and to about 0.03 electron. In our tests such counts followed large changes of a gradient, but not always those of about 10%. In a few test crystals an s electron was worth about +3.6 mm/s of shift, and a p electron −0.4."]}, "run_times": {"this_property": ["r²SCAN single point with electric field gradients, 2 runs (22 atoms): 13 s (324 k-points) and 18 s (720 k-points) on 16 vCPUs (AMD EPYC).", "r²SCAN single point (22 atoms, 324 k-points): 22 s on 16 vCPUs (AMD EPYC).", "Together these used 14 vCPU-minutes."]}}